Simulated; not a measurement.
{"material": "perovskite BaZrO₃, as a (001) film at −2% biaxial strain", "wanted": "its permittivity, soft modes and gap, as a capacitor's dielectric", "series": ["perovskite BaMO₃, as a (001) film at −2% biaxial strain: M changes", "perovskite AZrO₃, as a (001) film at −2% biaxial strain: A changes", "perovskite BaZrO₃, as a (001) film under biaxial strain: the strain changes", "perovskite BaZrO₃, as a (hkl) film at −2% biaxial strain: the film's plane changes"], "method": "Plane-wave PAW DFT in VASP 6.6.1 (a patched build, r10 and r13), at 0 K and without spin, in a neutral periodic cell, Ba₄Zr₄O₁₂. It has a cutoff of 600 eV, mostly the GW potentials, a correction for Pulay stress, and 16 k-points, moved a quarter of a step off Γ. The learned potential PET-MAD searched for distortions from 34 shaken starts, in 2 orientations, and PBEsol relaxed its lowest 2 minima and went on from the lowest. Each functional relaxed the atoms and the lattice itself, and went on downhill wherever a vibration at Γ was unstable, alone or with a strain, whose stiffness was taken from the learned potential. So only distortions with this cell's period were tried. The film is a bulk cell with no surfaces, which can stretch and shear out of its plane. Its strain is counted from the stress-free cell's lattice in the same functional, made cubic at its own volume, and is positive in tension. Force constants are by central differences: along all 57 directions in PBEsol, and along the soft and polar ones (13 in r²SCAN+rVV10 and 13 in the LDA) in the others, with PBEsol's between the rest. Optical permittivities and Born charges are by perturbation theory, which VASP doesn't have for meta-GGAs. So each permittivity that is labelled r²SCAN+rVV10 has that functional's structure and forces, but PBEsol's optical part and Born charges on that structure. For fields of 1 MV/cm, the atoms are relaxed at fixed strain under the field's forces on their zero-field Born charges, with the symmetry that the field leaves. Gaps are on a finer mesh through Γ. A hybrid's is for the r²SCAN+rVV10 structure, as PBEsol's gap there plus the hybrid's change from it on a coarse mesh. The dielectric-dependent hybrid is PBE0 with its share of exact exchange set to 1 over PBEsol's mean optical permittivity there. In the LDA the force constants and the relaxations in a field have a real-space grid twice as fine as the structure's, since the force on Zr is sensitive to it.", "definitions": "Permittivities are relative and at fixed strain, for one domain with classical ions at 0 K, and have no part from moving walls, hopping defects or carriers. a, b and c are the conventional axes of the ideal perovskite structure, as this cell deforms them. Where it shears them, values along a, b and c are along the three perpendicular directions that lie nearest to them. A mean is a third of the trace. A numerical range is for every force constant being 0.1 eV/Å² stiffer or softer, and a permittivity is given as over a value where a direction that carries a dipole is too flat to resolve. The permittivity between two fields is the change in electric displacement over the change in field, each applied to the relaxed cell. An axis's soft mode is the lowest transverse vibration that gives at least a tenth of the ions' permittivity along it, or else the one that gives most. Where several give about a tenth, a slight change in the forces can change which that is. Even with no strain, a film's plane can split equal vibrations, and so their share. A negative frequency is an imaginary one. A polar distortion is one that allows a polarisation which the ions on their ideal sites wouldn't, and may be only a dopant's off-centring. Shifts are from the nearest ideal sites, less the anions' mean shift. Their polarisation has no part from the electrons, and includes that of the atoms that move around a dopant or vacancy, which isn't ferroelectricity. Space groups hold within 0.012 Å, and coordinations are Hoppe's effective ones. A cell's framework is the bonds of the cations on Zr's sites, up to 1.3 times each one's mean length. The cell counts as its phase while it keeps most of the ideal framework's bonds, gains few others, and keeps roughly its shape, so it may be tilted, distorted, or rebuilt around a dopant.", "known_errors": ["Against measurements, where the first method is judged by marks that were set beforehand. In these checks alone, a cell with any polar distortion counts as having a 1/ε of 0, since none of the measured crystals is ferroelectric.", "1/ε of zirconates, hafnates, scandates and like perovskites at room temperature, in r²SCAN+rVV10, PBEsol and the LDA: 22 values are off by a mean 10%, 13% and 11%, or with signs −2.5%, −8% and −2.3% (mark 20%). That passes.", "1/ε between undoped oxides or their axes, in r²SCAN+rVV10, PBEsol and the LDA: 20 changes are off by 23%, 24% and 26% of their mean size (mark 50%); the sign is right in 20, 20 and 20 of 20 (mark 80%). That passes. Scored again afterwards, with each polar cell's own permittivity: 20 changes are off by 24%, 26% and 26% of their mean size; the sign is right in 20, 19 and 20 of 20.", "Anatase's soft mode under strain, with no measurement on strained rutile, in r²SCAN+rVV10, PBEsol and the LDA: 3 changes are off by 113%, 121% and 62% of their mean size (mark 50%); the sign is right in 3, 3 and 3 of 3 (mark 100%). That misses.", "The permittivity in a field has no check against measurements for such oxides.", "Undoped oxides' soft modes at room temperature, in r²SCAN+rVV10, PBEsol and the LDA: 11 values are off by a mean 17%, 27% and 15%, or with signs −14%, −27% and −9% (mark 15%). That misses.", "Lattice constants from rutile to RuO₂, IrO₂ and SnO₂, in r²SCAN+rVV10, PBEsol and the LDA: 6 changes are off by 10%, 17% and 16% of their mean size (mark 20%); the sign is right in 6, 6 and 6 of 6 (mark 100%). That passes.", "Undoped oxides' lattice constants at room temperature, in r²SCAN+rVV10, PBEsol and the LDA: 12 values are off by a mean 0.2%, 0.3% and 1.2%, or with signs −0.2%, −0.3% and −1.2% (mark 0.5%). That passes.", "Undoped oxides' optical permittivity, which for the first method is PBEsol's on its structure, in r²SCAN+rVV10, PBEsol and the LDA: 7 values are off by a mean 15%, 16% and 15%, or with signs 15%, 16% and 15% (mark 10%). That misses.", "Undoped oxides' gaps, mostly optical ones, in HSE06, the dielectric-dependent hybrid, r²SCAN+rVV10, PBEsol and the LDA: 18 values are off by a mean 8%, 6%, 29%, 42% and 40%, or with signs −2.6%, 3.0%, −29%, −42% and −40% (mark 10%); 11 changes are off by 38%, 20%, 38%, 48% and 43% of their mean size (mark 50%); the sign is right in 10, 11, 10, 9 and 10 of 11 (mark 80%). That passes.", "A ferroelectric cell's permittivity is that of one frozen domain. So a dopant or strain that makes it more polar can lower it here, and yet raise it at room temperature, by bringing the Curie point nearer. No such permittivity has a check against measurements.", "A finer k-mesh moved a soft mode's force constant by up to 0.1 eV/Å² in rutile, anatase and SrTiO₃, which is about 3% of a permittivity of 100, and 30% of one of 1,000. Equivalent axes can differ by as much. Four cases were repeated whole on finer meshes, which moved their gaps by under 1%.", "In the first 63 repeats in Quantum ESPRESSO, with other potentials, PBEsol's 1/ε differed by a median 3%. Soft crystals differed more: KTaO₃'s permittivity was about 330 here and 2,500 there, and BaO's 109 and 75.", "The learned potential slightly favours polar forms. Of the first 135 cells that were searched again from another seed, two ended lower, by 1 and 4 meV per formula unit. "], "static_permittivity_normal_to_the_film": {"r²SCAN+rVV10": 56.0, "PBEsol": 61.3, "LDA": 52.6}, "static_permittivity_along_a_b_c": {"r²SCAN+rVV10": [32.5, 32.5, 56.0], "PBEsol": [36.2, 36.2, 61.3], "LDA": [33.2, 33.2, 52.6]}, "mean_static_permittivity": {"r²SCAN+rVV10": 40.3, "PBEsol": 44.5, "LDA": 39.7}, "optical_permittivity_along_a_b_c": {"PBEsol on the r²SCAN+rVV10 structure": [4.94, 4.94, 4.97], "PBEsol": [4.94, 4.94, 5.0], "LDA": [4.93, 4.93, 5.0]}, "normal to the film": {"static_permittivity's_numerical_range": {"r²SCAN+rVV10": [54.2, 57.9], "PBEsol": [59.2, 63.6], "LDA": [51.0, 54.2]}, "permittivity_between_fields_of_±1_MV_per_cm": {"r²SCAN+rVV10": 55.1, "PBEsol": 60.3, "LDA": 52.4}, "polarisation_gained_in_each_field_uC_per_cm2": {"r²SCAN+rVV10": [4.79, 4.79], "PBEsol": [5.25, 5.25], "LDA": [4.55, 4.55]}, "energy_stored_in_each_field_J_per_cm3": {"r²SCAN+rVV10": [2.36, 2.36], "PBEsol": [2.59, 2.59], "LDA": [2.24, 2.24]}}, "soft_mode_along_a_b_c_per_cm": {"r²SCAN+rVV10": [136, 136, 138], "PBEsol": [128, 128, 135], "LDA": [135, 135, 147]}, "its_share_of_the_ions'_permittivity": {"r²SCAN+rVV10": [0.32, 0.32, 0.54], "PBEsol": [0.36, 0.36, 0.59], "LDA": [0.33, 0.33, 0.51]}, "the_cell's_lowest_and_highest_optical_vibration_per_cm": {"PBEsol": [83, 806]}, "gap_eV": {"r²SCAN+rVV10": 3.82, "PBEsol": 3.3, "LDA": 3.32, "HSE06": 4.84, "dielectric-dependent hybrid": 5.15}, "dielectric-dependent_hybrid's_share_of_exact_exchange": 0.202, "space_group": {"r²SCAN+rVV10": "I4/mcm", "PBEsol": "I4/mcm", "LDA": "I4/mcm"}, "a_b_c_A": {"r²SCAN+rVV10": [4.11, 4.11, 4.251], "PBEsol": [4.094, 4.094, 4.24], "LDA": [4.063, 4.063, 4.211]}, "angles_deg": {"r²SCAN+rVV10": [90.0, 90.0, 90.0], "PBEsol": [90.0, 90.0, 90.0], "LDA": [90.0, 90.0, 90.0]}, "volume_per_formula_unit_A3": {"r²SCAN+rVV10": 71.81, "PBEsol": 71.09, "LDA": 69.51}, "mean_polar_shift_of_Zr_along_a_b_c_A": {"r²SCAN+rVV10": [0.0, 0.0, 0.0], "PBEsol": [0.0, 0.0, 0.0], "LDA": [0.0, 0.0, 0.0]}, "mean_angle_at_the_anions_that_join_octahedra_deg": {"r²SCAN+rVV10": 170.9, "PBEsol": 169.1, "LDA": 168.4}, "as_a_film": {"normal_along_a_b_c": [0.0, 0.0, 1.0], "mean_stress_in_the_plane_GPa": {"r²SCAN+rVV10": -6.4, "PBEsol": -5.8, "LDA": -6.0}, "energy_over_the_stress-free_cell_meV_per_formula_unit": {"r²SCAN+rVV10": 57.3, "PBEsol": 47.7, "LDA": 46.8}}, "what_explains_them_in_r²SCAN+rVV10": {"by_element": {"Ba": {"mean_bond_A": 2.901, "shortest_bond_A": 2.792, "coordination": 11.1, "largest_shift_A": 0.0, "mean_PBEsol_born_charge_along_a_b_c_e": [2.7, 2.7, 2.82]}, "Zr": {"mean_bond_A": 2.086, "shortest_bond_A": 2.07, "coordination": 6.0, "largest_shift_A": 0.0, "mean_PBEsol_born_charge_along_a_b_c_e": [6.19, 6.19, 5.9]}, "O": {"largest_shift_A": 0.24, "mean_PBEsol_born_charge_along_a_b_c_e": [-2.96, -2.96, -2.91]}}, "framework's_bonds": {"ideal": 24, "lost": 0, "new": 0}, "valence_edge": {"over_the_mean_potential_at_the_oxygen_cores_eV": 121.63, "elements'_shares": {"O": 0.97}}, "conduction_edge": {"over_the_mean_potential_at_the_oxygen_cores_eV": 125.45, "elements'_shares": {"Zr": 0.88, "Ba": 0.07, "O": 0.05}}}, "changes": {"from": "perovskite BaZrO₃, as a (001) film at 0% biaxial strain", "1000 over the static permittivity normal to the film": {"r²SCAN+rVV10": -2.8, "PBEsol": -2.7, "LDA": -2.5, "methods_agree_on_the_sign": "yes"}, "1000 over the mean static permittivity": {"r²SCAN+rVV10": 4.3, "PBEsol": 4.8, "LDA": 5.4, "methods_agree_on_the_sign": "yes"}, "the permittivity between fields of ±1 MV/cm normal to the film": {"r²SCAN+rVV10": 6.9, "PBEsol": 6.0, "LDA": 5.0, "methods_agree_on_the_sign": "yes"}, "the gap, in eV": {"r²SCAN+rVV10": 0.08, "PBEsol": 0.05, "LDA": 0.04, "HSE06": 0.09, "dielectric-dependent hybrid": 0.08, "methods_agree_on_the_sign": "yes"}}, "r²SCAN+rVV10_structure": {"cell_A": [[4.11, 4.11, 0.0], [4.11, -4.11, 0.0], [0.0, 0.0, -8.502]], "fractional_positions": {"Ba": "0.0000 0.0000 0.5000; 0.0000 0.0000 0.0000; 0.5000 0.5000 0.5000; 0.5000 0.5000 0.0000", "Zr": "0.0000 0.5000 0.7500; 0.0000 0.5000 0.2500; 0.5000 0.0000 0.7500; 0.5000 0.0000 0.2500", "O": "0.0000 0.5000 0.5000; 0.0000 0.5000 0.0000; 0.2202 0.2202 0.7500; 0.5000 0.0000 0.5000; 0.2798 0.2798 0.2500; 0.5000 0.0000 0.0000; 0.2798 0.7202 0.7500; 0.2202 0.7798 0.2500; 0.7202 0.2798 0.7500; 0.7798 0.7798 0.7500; 0.7798 0.2202 0.2500; 0.7202 0.7202 0.2500"}}, "run_times": ["a search with the learned potential PET-MAD, 2 runs (20 atoms): 65 to 70 s each on 16 vCPUs (AMD EPYC, Intel Xeon).", "PBEsol relaxation in VASP, 7 runs (20 atoms): 161 to 1,376 s each on 16 vCPUs (AMD EPYC, Intel Xeon).", "PBEsol forces on displaced atoms in VASP, 2 runs (20 atoms): 748 to 1,087 s each on 16 vCPUs (AMD EPYC).", "r²SCAN+rVV10 relaxation in VASP, 3 runs (20 atoms): 866 to 1,271 s each on 16 vCPUs (AMD EPYC, Intel Xeon).", "PBEsol permittivity and Born charges by perturbation theory in VASP, 3 runs (20 atoms): 768 to 797 s each on 16 vCPUs (AMD EPYC, Intel Xeon).", "r²SCAN+rVV10 forces on displaced atoms in VASP, 4 runs (20 atoms): 626 to 1,099 s each on 16 vCPUs (AMD EPYC).", "r²SCAN+rVV10 relaxation under constant forces in VASP (20 atoms): 644 s on 16 vCPUs (Intel Xeon).", "r²SCAN+rVV10 levels on a fine mesh in VASP (20 atoms): 315 s on 16 vCPUs (AMD EPYC).", "PBEsol relaxation under constant forces in VASP (20 atoms): 209 s on 16 vCPUs (AMD EPYC).", "PBEsol levels on a fine mesh in VASP, 3 runs (20 atoms): 130 to 147 s each on 16 vCPUs (AMD EPYC, Intel Xeon).", "LDA relaxation in VASP, 2 runs (20 atoms): 296 to 329 s each on 16 vCPUs (AMD EPYC).", "LDA forces on displaced atoms in VASP, 3 runs (20 atoms): 347 to 617 s each on 16 vCPUs (AMD EPYC).", "LDA permittivity and Born charges by perturbation theory in VASP (20 atoms): 792 s on 16 vCPUs (AMD EPYC).", "LDA relaxation under constant forces in VASP (20 atoms): 309 s on 16 vCPUs (AMD EPYC).", "LDA levels on a fine mesh in VASP (20 atoms): 203 s on 16 vCPUs (AMD EPYC).", "HSE06 single point in VASP, 2 runs (20 atoms): 317 to 377 s each on 32 vCPUs (AMD EPYC).", "dielectric-dependent hybrid single point in VASP (20 atoms): 337 s on 32 vCPUs (AMD EPYC)."]}